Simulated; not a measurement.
{"material": "amorphous Sr₀.₇Ga₀.₃O₁.₁₅ on Ge", "family": "amorphous insulators on silicon, germanium and other cubic channels", "design": {"channel": "Ge", "host": "Sr", "guest": "Ga", "share": 0.3, "nitrogen": 0}, "what": "one periodic stack of amorphous Sr₀.₇Ga₀.₃O₁.₁₅ and Ge(001), with two interfaces", "formula": "Ga18Sr42Ge88O85", "method": "A stack is periodic, with two abrupt interfaces on Ge(001), and has no native oxide, interlayer, hydrogen or fixed charge. The insulator has just enough extra anions to take the electrons of the faces' cut bonds. The insulator was melted and quenched between the faces by the learned potential PET-MAD, with every mass set to 25 u, under restraints that keep the channel whole, its back bonds free of anions, the anions apart and the film unpolarised. Then r²SCAN relaxed it for up to about eight steps at one k-point, with the channel's inner planes held, and lined up the two sides by the potentials at their atoms. The insulator's edges are medians over 6 cells of the glass alone, which PET-MAD quenched and r²SCAN relaxed. They are from PBE0 with 1/ε∞ of exact exchange, in one snapshot of PET-MAD's zero-point and 300 K vibrations. The channel's edges are HSE06's at r²SCAN's lattice, with the valence edge raised as spin–orbit coupling raises r²SCAN's. The code is our DFT code, but for the channel's lattice and spin–orbit shift and the glass's ε∞, which are VASP's.", "check_against_measurements": {"summary": "This method failed its check, against internal photoemission from one group on 12 channels and photoemission from seven groups on silicon. Between channels, a change in the insulator's conduction edge over the channel's valence edge was 0.68 eV off (root mean square), where 0.5 was allowed and predicting no change gives 0.70. A change of insulator was 0.69 eV off for electrons, against 0.64, and 0.87 for holes, against 0.92. Without silica, both were about twice as far off as predicting no change. Against internal photoemission, the conduction edges of insulators other than silica lay 0.5 eV too low on silicon, on average, and 0.5 eV too high on germanium. Barriers for holes were 0.7 eV too high on average, and Al₂O₃'s and HfO₂'s on silicon 0.9 to 2.3 eV too high. Nine of the alloy channels weren't compared, SiGe among them. The channel's gap, which the barrier for electrons subtracts, is unchecked, as are the density, the permittivity and the bonds.", "properties": {}}, "caveats": ["The potential feels no long-range field, and it sets where the ions near the interface end up, and so the interface's dipole. Melting eight pairs again in r²SCAN moved their mean barriers by up to 0.7 eV, and the standard errors leave that out.", "A stack has a gap if r²SCAN gives it over 0.3 eV at its one k-point. The others are averaged in, and the mean is unsound if they are the majority.", "By our own rule, a cell is partly crystallised if its cations' strongest Bragg peak is over half a perfect crystal's. Glassy ones have 0.15 to 0.4 of it, and some lie between.", "The hybrid's gaps of these glasses can miss those of real films by about 2 eV either way. Silica's is 9.9 eV against a measured 8.9 (Afanas'ev and Stesmans, 2000)."], "this_stack": {"electron_barrier_ev": 2.36, "hole_barrier_ev": 2.019, "r2scan_gap_at_one_k_point_ev": 0.907}, "mean_of_all_stacks": {"electron_barrier_ev": 1.723, "hole_barrier_ev": 2.655, "percent_with_a_gap": 100.0}, "partly_crystallised": false, "strongest_bragg_peak_of_the_cations": 0.19, "mean_atom_of_the_channel_faces": {"bonds_to_insulator_anions": 2.0, "bonds_to_insulator_cations": 0.062, "bonds_along_the_face": 0.0, "share_with_under_four_bonds": 0.0}, "largest_force_left_ev_angstrom": 0.238, "quench_ps": 13.8, "structure_from_learned_potential": {"lattice_angstrom": [[11.361, 0.0, 0.0], [0.0, 11.361, 0.0], [0.0, 0.0, 35.644]], "sites_fractional": [["Ge", 0.0094, 0.025, 0.3961], ["Ge", 0.2385, 0.2239, 0.403], ["Ge", 0.9931, 0.4916, 0.4017], ["Ge", 0.2676, 0.7839, 0.3936], ["Ge", 0.4932, 0.9926, 0.3967], ["Ge", 0.7717, 0.2775, 0.4], ["Ge", 0.5147, 0.5248, 0.4016], ["Ge", 0.7273, 0.7321, 0.4066], ["Ge", 0.1318, 0.3752, 0.363], ["Ge", 0.379, 0.1309, 0.3584], ["Ge", 0.1201, 0.8848, 0.356], ["Ge", 0.3799, 0.6321, 0.3596], ["Ge", 0.6264, 0.3851, 0.3612], ["Ge", 0.8749, 0.1381, 0.358], ["Ge", 0.6321, 0.8714, 0.3611], ["Ge", 0.8728, 0.6293, 0.363], ["Ge", 0.0059, 0.2568, 0.3193], ["Ge", 0.253, 0.0055, 0.3182], ["Ge", 0.9974, 0.7495, 0.3201], ["Ge", 0.2534, 0.5018, 0.3213], ["Ge", 0.5049, 0.2568, 0.3202], ["Ge", 0.752, 0.0017, 0.3206], ["Ge", 0.5041, 0.7539, 0.3192], ["Ge", 0.7529, 0.5043, 0.3203], ["Ge", 0.125, 0.125, 0.2789], ["Ge", 0.375, 0.375, 0.2789], ["Ge", 0.125, 0.625, 0.2789], ["Ge", 0.375, 0.875, 0.2789], ["Ge", 0.625, 0.125, 0.2789], ["Ge", 0.875, 0.375, 0.2789], ["Ge", 0.625, 0.625, 0.2789], ["Ge", 0.875, 0.875, 0.2789], ["Ge", 0.0, 0.0, 0.239], ["Ge", 0.25, 0.25, 0.239], ["Ge", 0.0, 0.5, 0.239], ["Ge", 0.25, 0.75, 0.239], ["Ge", 0.5, 0.0, 0.239], ["Ge", 0.75, 0.25, 0.239], ["Ge", 0.5, 0.5, 0.239], ["Ge", 0.75, 0.75, 0.239], ["Ge", 0.125, 0.375, 0.1992], ["Ge", 0.375, 0.125, 0.1992], ["Ge", 0.125, 0.875, 0.1992], ["Ge", 0.375, 0.625, 0.1992], ["Ge", 0.625, 0.375, 0.1992], ["Ge", 0.875, 0.125, 0.1992], ["Ge", 0.625, 0.875, 0.1992], ["Ge", 0.875, 0.625, 0.1992], ["Ge", 0.0, 0.25, 0.1594], ["Ge", 0.25, 0.0, 0.1594], ["Ge", 0.0, 0.75, 0.1594], ["Ge", 0.25, 0.5, 0.1594], ["Ge", 0.5, 0.25, 0.1594], ["Ge", 0.75, 0.0, 0.1594], ["Ge", 0.5, 0.75, 0.1594], ["Ge", 0.75, 0.5, 0.1594], ["Ge", 0.125, 0.125, 0.1195], ["Ge", 0.375, 0.375, 0.1195], ["Ge", 0.125, 0.625, 0.1195], ["Ge", 0.375, 0.875, 0.1195], ["Ge", 0.625, 0.125, 0.1195], ["Ge", 0.875, 0.375, 0.1195], ["Ge", 0.625, 0.625, 0.1195], ["Ge", 0.875, 0.875, 0.1195], ["Ge", 0.0141, 0.9917, 0.0791], ["Ge", 0.2558, 0.2441, 0.0792], ["Ge", 0.0082, 0.4923, 0.079], ["Ge", 0.2586, 0.7461, 0.0762], ["Ge", 0.5075, 0.992, 0.0791], ["Ge", 0.7597, 0.2453, 0.0784], ["Ge", 0.5081, 0.4951, 0.0797], ["Ge", 0.7523, 0.7475, 0.0797], ["Ge", 0.1384, 0.3718, 0.0379], ["Ge", 0.3882, 0.1191, 0.0408], ["Ge", 0.1464, 0.8814, 0.0344], ["Ge", 0.3968, 0.622, 0.0375], ["Ge", 0.6387, 0.3749, 0.0398], ["Ge", 0.9006, 0.126, 0.0398], ["Ge", 0.6289, 0.8672, 0.0372], ["Ge", 0.8815, 0.6209, 0.0426], ["Ge", 0.0468, 0.2211, 0.9959], ["Ge", 0.272, 0.019, 0.9918], ["Ge", 0.9944, 0.7591, 0.0048], ["Ge", 0.294, 0.4727, 0.0005], ["Ge", 0.5076, 0.2527, 0.0029], ["Ge", 0.7836, 0.9835, 0.0052], ["Ge", 0.5364, 0.7204, 0.9925], ["Ge", 0.7524, 0.5107, 0.9999], ["Sr", 0.28, 0.9553, 0.8798], ["O", 0.8758, 0.8833, 0.7505], ["O", 0.3943, 0.3549, 0.9868], ["O", 0.9836, 0.9382, 0.6494], ["Sr", 0.7041, 0.3674, 0.6394], ["Sr", 0.3462, 0.8916, 0.6052], ["O", 0.2232, 0.7458, 0.8995], ["O", 0.913, 0.3773, 0.6138], ["Ga", 0.0239, 0.8198, 0.6144], ["O", 0.9972, 0.8916, 0.9146], ["Ga", 0.8153, 0.9887, 0.7852], ["O", 0.3028, 0.4642, 0.5219], ["Sr", 0.5553, 0.5042, 0.8257], ["O", 0.5881, 0.5588, 0.5567], ["O", 0.0651, 0.2067, 0.5803], ["O", 0.991, 0.6288, 0.8911], ["Sr", 0.458, 0.3861, 0.5602], ["O", 0.6971, 0.6507, 0.8551], ["O", 0.3983, 0.5778, 0.6193], ["O", 0.3183, 0.2384, 0.7741], ["Ga", 0.4323, 0.09, 0.5485], ["Sr", 0.3301, 0.2459, 0.9275], ["Ga", 0.5414, 0.2517, 0.8697], ["Sr", 0.7741, 0.2446, 0.9332], ["Sr", 0.987, 0.0441, 0.537], ["O", 0.7228, 0.1541, 0.609], ["Sr", 0.5706, 0.2557, 0.7488], ["O", 0.1185, 0.4079, 0.781], ["O", 0.7812, 0.3194, 0.5482], ["O", 0.4883, 0.3424, 0.6307], ["O", 0.4445, 0.1128, 0.7131], ["O", 0.7722, 0.0315, 0.9568], ["O", 0.155, 0.8548, 0.8263], ["O", 0.6829, 0.9059, 0.6713], ["O", 0.0242, 0.1946, 0.6883], ["Sr", 0.0806, 0.2057, 0.756], ["O", 0.484, 0.7618, 0.9495], ["O", 0.0321, 0.6836, 0.964], ["Sr", 0.8005, 0.6948, 0.7876], ["O", 0.2674, 0.7175, 0.5283], ["Sr", 0.274, 0.9951, 0.4619], ["O", 0.884, 0.3815, 0.4156], ["O", 0.1314, 0.1101, 0.8793], ["O", 0.6856, 0.5861, 0.6313], ["O", 0.3398, 0.8805, 0.6696], ["Sr", 0.5002, 0.8954, 0.7135], ["Ga", 0.2046, 0.8638, 0.5336], ["O", 0.7736, 0.8973, 0.8277], ["O", 0.1914, 0.031, 0.7426], ["Sr", 0.1736, 0.0218, 0.6761], ["Sr", 0.9346, 0.1477, 0.6303], ["Sr", 0.7972, 0.7245, 0.6703], ["O", 0.5285, 0.7777, 0.5887], ["O", 0.2776, 0.1167, 0.6278], ["O", 0.7231, 0.2353, 0.445], ["O", 0.341, 0.011, 0.9483], ["O", 0.7699, 0.0397, 0.5345], ["Sr", 0.8211, 0.5693, 0.577], ["O", 0.5894, 0.6979, 0.7861], ["Sr", 0.9967, 0.9761, 0.851], ["Sr", 0.2604, 0.5695, 0.4679], ["O", 0.3421, 0.5652, 0.8293], ["Ga", 0.2227, 0.2222, 0.5952], ["O", 0.995, 0.2587, 0.9511], ["O", 0.9967, 0.4716, 0.5415], ["O", 0.7147, 0.6038, 0.7232], ["Sr", 0.0005, 0.7799, 0.4576], ["O", 0.2077, 0.7581, 0.4379], ["Sr", 0.4798, 0.138, 0.6473], ["Ga", 0.0738, 0.7451, 0.9161], ["Ga", 0.7923, 0.4565, 0.7282], ["O", 0.8756, 0.7657, 0.5994], ["O", 0.8173, 0.4554, 0.9589], ["Ga", 0.5527, 0.6243, 0.6045], ["O", 0.1688, 0.3555, 0.8941], ["O", 0.5233, 0.459, 0.7582], ["O", 0.4685, 0.389, 0.8857], ["Ga", 0.9497, 0.3285, 0.5633], ["Sr", 0.8114, 0.2667, 0.8222], ["O", 0.5531, 0.1927, 0.5289], ["Sr", 0.3775, 0.6028, 0.9082], ["Sr", 0.2884, 0.6788, 0.6728], ["O", 0.351, 0.9589, 0.5261], ["O", 0.9503, 0.4924, 0.7139], ["O", 0.6189, 0.6261, 0.4223], ["O", 0.9829, 0.2368, 0.5113], ["Sr", 0.3135, 0.457, 0.7511], ["O", 0.0414, 0.5408, 0.4458], ["O", 0.1243, 0.9017, 0.5773], ["O", 0.7328, 0.8367, 0.9091], ["Sr", 0.5087, 0.2583, 0.4619], ["Sr", 0.8676, 0.3797, 0.4864], ["Ga", 0.3586, 0.43, 0.6417], ["O", 0.0236, 0.6546, 0.7793], ["O", 0.2736, 0.4586, 0.6842], ["Sr", 0.1371, 0.6381, 0.8383], ["Ga", 0.055, 0.2403, 0.8945], ["Sr", 0.741, 0.0165, 0.4661], ["O", 0.1229, 0.697, 0.6273], ["O", 0.1361, 0.1052, 0.4138], ["Ga", 0.8527, 0.9054, 0.9339], ["O", 0.3149, 0.2052, 0.5511], ["O", 0.5924, 0.2826, 0.8202], ["Ga", 0.3412, 0.0885, 0.7538], ["Ga", 0.6701, 0.8091, 0.8593], ["O", 0.1726, 0.1394, 0.9809], ["O", 0.937, 0.9754, 0.4357], ["O", 0.4205, 0.6816, 0.7279], ["O", 0.6552, 0.6196, 0.9788], ["Sr", 0.5575, 0.9929, 0.9243], ["O", 0.1063, 0.9178, 0.4969], ["Sr", 0.182, 0.5657, 0.5722], ["O", 0.443, 0.4641, 0.4401], ["O", 0.8419, 0.4496, 0.7797], ["O", 0.2935, 0.2287, 0.4497], ["Sr", 0.4036, 0.7713, 0.8041], ["O", 0.4184, 0.9672, 0.7787], ["O", 0.9334, 0.0959, 0.7976], ["O", 0.6975, 0.0763, 0.7645], ["O", 0.8765, 0.8587, 0.9865], ["O", 0.6635, 0.1535, 0.8835], ["O", 0.5594, 0.1941, 0.9611], ["O", 0.9093, 0.2842, 0.8803], ["Sr", 0.0875, 0.8575, 0.7642], ["Sr", 0.6882, 0.9241, 0.601], ["O", 0.5293, 0.0472, 0.4414], ["Sr", 0.2895, 0.3273, 0.837], ["O", 0.5208, 0.8718, 0.8606], ["Ga", 0.9988, 0.502, 0.765], ["Sr", 0.1804, 0.3005, 0.5086], ["Sr", 0.0467, 0.4742, 0.9369], ["Sr", 0.4821, 0.7184, 0.5274], ["Sr", 0.7869, 0.6232, 0.9133], ["Sr", 0.0654, 0.3964, 0.6651], ["Sr", 0.5612, 0.0467, 0.8212], ["Ga", 0.705, 0.1744, 0.5565], ["O", 0.2362, 0.3805, 0.6085], ["O", 0.2503, 0.5137, 0.956], ["O", 0.5007, 0.0297, 0.5896], ["O", 0.3758, 0.8914, 0.4098], ["O", 0.7272, 0.3295, 0.7054], ["O", 0.4143, 0.143, 0.8711], ["Ga", 0.5588, 0.6098, 0.7435], ["O", 0.7768, 0.7916, 0.4486], ["Sr", 0.8157, 0.0277, 0.7038]]}, "structure_after_r2scan": {"lattice_angstrom": [[11.361, 0.0, 0.0], [0.0, 11.361, 0.0], [0.0, 0.0, 35.644]], "sites_fractional": [["Ge", 0.0011, 0.0203, 0.3927], ["Ge", 0.2289, 0.2168, 0.4002], ["Ge", 0.983, 0.4869, 0.4005], ["Ge", 0.2608, 0.7798, 0.3923], ["Ge", 0.4835, 0.9882, 0.3954], ["Ge", 0.7624, 0.2769, 0.3981], ["Ge", 0.5067, 0.5198, 0.4001], ["Ge", 0.719, 0.7297, 0.4046], ["Ge", 0.1245, 0.3732, 0.3626], ["Ge", 0.3728, 0.1269, 0.357], ["Ge", 0.1167, 0.8819, 0.3544], ["Ge", 0.3737, 0.6287, 0.3587], ["Ge", 0.6195, 0.3833, 0.3596], ["Ge", 0.8691, 0.1385, 0.3566], ["Ge", 0.6262, 0.8714, 0.3603], ["Ge", 0.8685, 0.6282, 0.3623], ["Ge", 0.0028, 0.2549, 0.3184], ["Ge", 0.2499, 0.0019, 0.3169], ["Ge", 0.9947, 0.7461, 0.3189], ["Ge", 0.2492, 0.4982, 0.3203], ["Ge", 0.501, 0.2529, 0.319], ["Ge", 0.7493, 0.9998, 0.3195], ["Ge", 0.5006, 0.7512, 0.3186], ["Ge", 0.7502, 0.5022, 0.3195], ["Ge", 0.125, 0.125, 0.2789], ["Ge", 0.375, 0.375, 0.2789], ["Ge", 0.125, 0.625, 0.2789], ["Ge", 0.375, 0.875, 0.2789], ["Ge", 0.625, 0.125, 0.2789], ["Ge", 0.875, 0.375, 0.2789], ["Ge", 0.625, 0.625, 0.2789], ["Ge", 0.875, 0.875, 0.2789], ["Ge", 0.0, 0.0, 0.239], ["Ge", 0.25, 0.25, 0.239], ["Ge", 0.0, 0.5, 0.239], ["Ge", 0.25, 0.75, 0.239], ["Ge", 0.5, 0.0, 0.239], ["Ge", 0.75, 0.25, 0.239], ["Ge", 0.5, 0.5, 0.239], ["Ge", 0.75, 0.75, 0.239], ["Ge", 0.125, 0.375, 0.1992], ["Ge", 0.375, 0.125, 0.1992], ["Ge", 0.125, 0.875, 0.1992], ["Ge", 0.375, 0.625, 0.1992], ["Ge", 0.625, 0.375, 0.1992], ["Ge", 0.875, 0.125, 0.1992], ["Ge", 0.625, 0.875, 0.1992], ["Ge", 0.875, 0.625, 0.1992], ["Ge", 0.0, 0.25, 0.1594], ["Ge", 0.25, 0.0, 0.1594], ["Ge", 0.0, 0.75, 0.1594], ["Ge", 0.25, 0.5, 0.1594], ["Ge", 0.5, 0.25, 0.1594], ["Ge", 0.75, 0.0, 0.1594], ["Ge", 0.5, 0.75, 0.1594], ["Ge", 0.75, 0.5, 0.1594], ["Ge", 0.125, 0.125, 0.1195], ["Ge", 0.375, 0.375, 0.1195], ["Ge", 0.125, 0.625, 0.1195], ["Ge", 0.375, 0.875, 0.1195], ["Ge", 0.625, 0.125, 0.1195], ["Ge", 0.875, 0.375, 0.1195], ["Ge", 0.625, 0.625, 0.1195], ["Ge", 0.875, 0.875, 0.1195], ["Ge", 0.0075, 0.9964, 0.0795], ["Ge", 0.2493, 0.2485, 0.0801], ["Ge", 0.002, 0.4973, 0.0798], ["Ge", 0.2527, 0.7484, 0.077], ["Ge", 0.5012, 0.9959, 0.0797], ["Ge", 0.7539, 0.2489, 0.079], ["Ge", 0.5027, 0.4985, 0.0803], ["Ge", 0.7452, 0.7513, 0.0799], ["Ge", 0.1264, 0.373, 0.039], ["Ge", 0.3767, 0.1218, 0.0422], ["Ge", 0.1328, 0.8802, 0.0356], ["Ge", 0.3836, 0.6198, 0.0382], ["Ge", 0.6268, 0.3738, 0.0403], ["Ge", 0.8861, 0.1247, 0.0399], ["Ge", 0.6133, 0.8658, 0.0371], ["Ge", 0.8701, 0.6209, 0.043], ["Ge", 0.0293, 0.2245, 0.9977], ["Ge", 0.2525, 0.0221, 0.9958], ["Ge", 0.9762, 0.7637, 0.006], ["Ge", 0.2791, 0.4712, 0.0009], ["Ge", 0.4901, 0.2557, 0.0033], ["Ge", 0.7659, 0.9823, 0.0063], ["Ge", 0.5183, 0.7168, 0.9928], ["Ge", 0.7383, 0.5107, 0.0008], ["Sr", 0.2548, 0.9425, 0.8837], ["O", 0.811, 0.8806, 0.7503], ["O", 0.3759, 0.3529, 0.9863], ["O", 0.9466, 0.933, 0.6454], ["Sr", 0.649, 0.3597, 0.6418], ["Sr", 0.2848, 0.8902, 0.6056], ["O", 0.1856, 0.7392, 0.9006], ["O", 0.8558, 0.3758, 0.6163], ["Ga", 0.9776, 0.812, 0.6117], ["O", 0.9595, 0.8926, 0.914], ["Ga", 0.7683, 0.9814, 0.7884], ["O", 0.2605, 0.4515, 0.52], ["Sr", 0.5072, 0.5019, 0.825], ["O", 0.5389, 0.558, 0.5575], ["O", 0.007, 0.203, 0.5808], ["O", 0.9481, 0.6299, 0.8941], ["Sr", 0.4116, 0.3801, 0.56], ["O", 0.642, 0.6462, 0.8575], ["O", 0.3462, 0.5632, 0.6176], ["O", 0.2668, 0.2382, 0.7742], ["Ga", 0.3891, 0.0828, 0.5482], ["Sr", 0.2912, 0.2424, 0.9264], ["Ga", 0.5012, 0.253, 0.871], ["Sr", 0.7527, 0.2396, 0.9342], ["Sr", 0.9533, 0.0459, 0.5335], ["O", 0.6753, 0.1476, 0.6068], ["Sr", 0.5158, 0.2532, 0.7513], ["O", 0.0711, 0.4117, 0.784], ["O", 0.747, 0.3067, 0.5454], ["O", 0.4339, 0.3297, 0.6308], ["O", 0.3948, 0.1087, 0.7146], ["O", 0.7452, 0.0294, 0.9583], ["O", 0.1148, 0.8588, 0.8297], ["O", 0.6308, 0.9169, 0.6733], ["O", 0.9604, 0.183, 0.6903], ["Sr", 0.0311, 0.2065, 0.7565], ["O", 0.4624, 0.7487, 0.9496], ["O", 0.0156, 0.6895, 0.9655], ["Sr", 0.7454, 0.6947, 0.7875], ["O", 0.2277, 0.7089, 0.525], ["Sr", 0.254, 0.9842, 0.4598], ["O", 0.8712, 0.3817, 0.4148], ["O", 0.129, 0.1151, 0.8889], ["O", 0.6308, 0.5784, 0.6336], ["O", 0.2866, 0.8785, 0.6701], ["Sr", 0.4448, 0.8899, 0.7136], ["Ga", 0.1653, 0.8555, 0.5303], ["O", 0.714, 0.8935, 0.829], ["O", 0.1406, 0.0301, 0.7442], ["Sr", 0.1189, 0.0159, 0.6775], ["Sr", 0.8814, 0.1311, 0.63], ["Sr", 0.739, 0.7274, 0.6717], ["O", 0.4744, 0.7727, 0.594], ["O", 0.2179, 0.1075, 0.6268], ["O", 0.7077, 0.2314, 0.4419], ["O", 0.3204, 0.0028, 0.9529], ["O", 0.734, 0.0356, 0.5315], ["Sr", 0.7681, 0.5663, 0.5786], ["O", 0.5345, 0.6923, 0.7857], ["Sr", 0.9748, 0.0066, 0.8563], ["Sr", 0.2483, 0.5656, 0.4667], ["O", 0.2941, 0.5656, 0.8307], ["Ga", 0.1687, 0.2126, 0.5928], ["O", 0.9765, 0.2648, 0.9531], ["O", 0.9446, 0.4691, 0.5438], ["O", 0.6643, 0.594, 0.7241], ["Sr", 0.9853, 0.7715, 0.4538], ["O", 0.1977, 0.7566, 0.4363], ["Sr", 0.4203, 0.1272, 0.6483], ["Ga", 0.0361, 0.7478, 0.9163], ["Ga", 0.7437, 0.4474, 0.7301], ["O", 0.8249, 0.7575, 0.6022], ["O", 0.7969, 0.4544, 0.9591], ["Ga", 0.5001, 0.6165, 0.6059], ["O", 0.1247, 0.3661, 0.8934], ["O", 0.4672, 0.4551, 0.7585], ["O", 0.4191, 0.3859, 0.8855], ["Ga", 0.9027, 0.3302, 0.5675], ["Sr", 0.7582, 0.2464, 0.8238], ["O", 0.51, 0.1862, 0.5296], ["Sr", 0.3455, 0.6029, 0.9069], ["Sr", 0.2405, 0.6722, 0.67], ["O", 0.3186, 0.9454, 0.5251], ["O", 0.9027, 0.4824, 0.7169], ["O", 0.6149, 0.6194, 0.4186], ["O", 0.961, 0.2265, 0.503], ["Sr", 0.2604, 0.4555, 0.7481], ["O", 0.0345, 0.5365, 0.444], ["O", 0.0761, 0.8916, 0.5723], ["O", 0.6918, 0.8357, 0.9107], ["Sr", 0.4958, 0.253, 0.4615], ["Sr", 0.8425, 0.374, 0.4861], ["Ga", 0.3032, 0.418, 0.6403], ["O", 0.9659, 0.6556, 0.7822], ["O", 0.2177, 0.4494, 0.6826], ["Sr", 0.0884, 0.6419, 0.8394], ["Ga", 0.0309, 0.2368, 0.8988], ["Sr", 0.7291, 0.0122, 0.4625], ["O", 0.0847, 0.6952, 0.623], ["O", 0.125, 0.1009, 0.4123], ["Ga", 0.816, 0.901, 0.9339], ["O", 0.2636, 0.1901, 0.5495], ["O", 0.5371, 0.2794, 0.8205], ["Ga", 0.2902, 0.0867, 0.755], ["Ga", 0.619, 0.8046, 0.8619], ["O", 0.1535, 0.1408, 0.9831], ["O", 0.9209, 0.963, 0.4294], ["O", 0.3696, 0.674, 0.726], ["O", 0.6426, 0.6219, 0.9811], ["Sr", 0.5262, 0.0032, 0.9249], ["O", 0.0783, 0.9174, 0.4924], ["Sr", 0.137, 0.5567, 0.5692], ["O", 0.4368, 0.4596, 0.4391], ["O", 0.7906, 0.4421, 0.782], ["O", 0.2853, 0.2237, 0.4463], ["Sr", 0.3502, 0.7692, 0.8041], ["O", 0.3711, 0.9667, 0.7797], ["O", 0.9009, 0.0747, 0.7968], ["O", 0.6606, 0.0915, 0.7725], ["O", 0.8557, 0.8586, 0.9872], ["O", 0.6386, 0.1747, 0.8831], ["O", 0.5455, 0.1942, 0.9629], ["O", 0.8873, 0.2179, 0.8787], ["Sr", 0.0257, 0.8698, 0.7696], ["Sr", 0.6347, 0.9227, 0.6037], ["O", 0.5202, 0.0426, 0.4399], ["Sr", 0.237, 0.3486, 0.835], ["O", 0.4694, 0.8654, 0.8632], ["Ga", 0.9465, 0.5009, 0.7681], ["Sr", 0.154, 0.287, 0.5003], ["Sr", 0.0231, 0.4833, 0.9401], ["Sr", 0.4407, 0.7317, 0.531], ["Sr", 0.7437, 0.6213, 0.9138], ["Sr", 0.0079, 0.3863, 0.6655], ["Sr", 0.5117, 0.041, 0.8226], ["Ga", 0.6655, 0.1663, 0.5545], ["O", 0.1834, 0.3699, 0.6064], ["O", 0.2292, 0.5115, 0.9572], ["O", 0.4476, 0.0219, 0.5905], ["O", 0.3698, 0.8846, 0.409], ["O", 0.6782, 0.318, 0.7081], ["O", 0.3973, 0.1258, 0.879], ["Ga", 0.5069, 0.6037, 0.7429], ["O", 0.7642, 0.786, 0.4474], ["Sr", 0.754, 0.0498, 0.709]]}, "definitions": "The barrier for holes is the channel's valence edge less the insulator's, and that for electrons is the insulator's conduction edge less the channel's. By our own rule, the glass's valence edge passes over one filled level for every 20 anions, which in oxides usually puts it 0.2 to 0.7 eV under the highest, and with nitrogen can put it further. Its conduction edge passes over up to as many empty levels that are spread over fewer than ten atoms.", "run_times": ["r²SCAN and HSE06 on the channel's crystal in our DFT code (8 atoms): 44 s on 16 vCPUs (Intel Xeon).", "melt, quench and vibrations of the glass with PET-MAD, 6 runs (101 atoms): 929 to 975 s each on 4 vCPUs (Intel Xeon).", "r²SCAN relaxation of the glass in our DFT code, 6 runs (101 atoms): 271 to 948 s each on 16 vCPUs (Intel Xeon).", "levels of the glass in our DFT code, once with HSE06 and twice with dielectric-dependent PBE0, 6 runs (101 atoms): 390 to 1,043 s each on 16 vCPUs (Intel Xeon).", "melt and quench of the insulator on the channel with PET-MAD, 10 runs (233 atoms): 810 to 2,174 s each on 16 vCPUs (AMD EPYC).", "r²SCAN relaxation of the stack in our DFT code, 10 runs (233 atoms): 256 to 824 s each on 16 vCPUs (AMD EPYC, Intel Xeon)."]}